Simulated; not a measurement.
{"material": "Pn-3m SiC₂N₄(100), distorted by relaxation, on Fm-3m VN(100)", "what": "A dielectric film's permittivity, and the inverse capacitance of its ideal interface, calculated in r²SCAN+rVV10", "check_against_measurements": "The interface capacitance from this method failed its check against measurements, so it is only an ideal, abrupt interface's and shouldn't be taken for a real device's. On six measured capacitors it did worse than guessing, being about 60 m²/F too low for two of amorphous Al₂O₃, for which sapphire stood in, and from 7 too low to 9 too high for the others. The permittivities were far better than guessing, but also missed the bars that were set beforehand: the static one through a few crystals with soft modes, and the electronic one narrowly.", "cell": {"method": "Both lattices are from r²SCAN+rVV10 in VASP, and the electrode is strained to fit the film. This is the pair's smallest fit, whose faces needn't be those that would grow. The learned potential PET-MAD, with D3's dispersion, relaxed 32 placings and chose the endings and how the two lie. r²SCAN+rVV10 in our DFT code then relaxed the stack to 0.01 eV/Å, within any symmetry that it nearly had, and with the electrode's last 3 Å held where that potential left it. The DFT runs have no spin. It wasn't searched for unstable modes, and nothing tests whether the two would react.", "film": {"bulk_lattice_lengths_A": [6.639, 6.639, 6.639], "atoms": 56, "thickness_between_outer_atoms_A": 20.6, "plane_at_the_interface_before_relaxing": "1 N"}, "electrode": {"bulk_lattice_lengths_A": [4.099, 4.099, 4.099], "atoms": 50, "thickness_between_outer_atoms_A": 8.2, "plane_at_the_interface_before_relaxing": "5 V and 5 N", "strain_in_the_plane": "+2.4% and +2.4%"}, "shortest_distance_across": "2.02 Å, from the electrode's V to the film's N"}, "warnings": ["Some of these results are doubtful; see the notes after them."], "with_frozen_ions": {"method": "r²SCAN+rVV10, with electrons and then holes drawn in by a charged sheet over the film. The ions are frozen.", "program": "our DFT code", "no_value": "The gate changed the filling of the film's own levels by more than our limit, which is 2% of the added carriers, with both electrons and holes. That says nothing of a real stack's leakage, since this functional's gaps are too narrow and the levels may belong to the film's cut faces."}, "bulk_crystal": {"method": "The dielectric response of the film's bulk crystal in r²SCAN+rVV10, along the film's normal, at 0 K and in a fixed cell", "program": "our DFT code", "known_error": "Against measurements, the electronic value was 5% too high on average (41 crystals). The static one was a median of 5% off (43), but up to 60% too high where a mode is soft, and over three times too high in rutile.", "why_null": "The crystal has an unstable mode at 0 K, and so no static permittivity.", "pressure_at_this_lattice_GPa": -0.1, "static_permittivity": null, "electronic_permittivity": 2.49}, "structure": {"about": "As relaxed above. The first 56 atoms are the film's.", "cell_in_the_plane_A": [[6.639, 0.0], [0.0, 6.639]], "symbols": "N C N Si N N C C N N Si N N C C N N Si N N C C N N Si N N C C N N Si N N C C N N Si N N C C N N Si N N C C N N Si N C N V N V N V N V N V N V N V N V N V N V N V N V N V N V N V N V N V N V N V N V N V N V N V N V N V N", "positions_A": "6.39 0.96 36.70; 6.03 2.04 36.41; 5.74 3.24 36.02; 4.51 3.94 35.29; 3.04 3.29 34.93; 4.60 5.52 34.83; 2.11 2.77 34.36; 5.07 6.48 34.27; 1.21 2.23 33.79; 5.42 7.45 33.66; -0.16 1.86 32.89; 5.63 3.28 32.54; 0.35 7.77 31.43; 4.75 3.85 31.95; 0.98 6.79 31.09; 3.86 4.51 31.47; 1.54 5.80 30.70; 2.88 4.93 30.15; 2.34 3.53 29.41; 3.75 5.86 29.05; 1.87 2.61 28.80; 4.65 6.56 28.68; 1.47 1.64 28.21; 5.51 7.32 28.29; 0.25 0.88 27.33; 6.49 1.80 25.97; 0.79 6.00 26.83; 5.70 2.66 25.65; 1.67 5.27 26.44; 4.98 3.56 25.28; 2.49 4.45 26.09; 3.50 4.17 24.76; 2.78 3.06 23.72; 3.75 5.65 23.97; 1.83 2.58 23.15; 4.56 6.41 23.50; 0.91 2.12 22.53; 5.29 7.27 23.06; -0.10 0.89 21.95; 5.89 1.40 20.46; 0.75 6.09 21.75; 4.97 2.11 20.14; 1.71 5.51 21.29; 4.04 2.76 19.73; 2.67 4.87 20.92; 3.13 4.16 19.45; 1.70 3.68 18.64; 4.06 5.31 18.63; 1.32 2.73 17.99; 4.99 5.70 17.98; 0.88 1.82 17.32; 5.89 6.15 17.28; 0.88 6.72 17.63; 1.84 6.11 16.26; 2.49 5.03 16.25; 3.12 4.03 16.11; 1.91 6.39 6.22; 1.25 4.40 6.00; 1.25 4.40 8.02; 1.91 6.39 8.10; 1.74 6.31 10.18; 1.33 4.41 10.10; 1.08 4.61 12.14; 1.97 6.46 12.12; 1.73 6.43 14.07; 1.08 4.44 14.09; 3.24 3.73 6.22; 2.58 1.74 6.00; 2.58 1.74 8.02; 3.24 3.74 8.10; 3.36 3.63 10.17; 2.54 1.71 10.10; 2.66 1.88 12.13; 3.13 3.80 12.17; 3.49 3.92 14.13; 2.53 1.78 14.16; 5.89 5.06 6.22; 5.23 3.07 6.00; 5.23 3.07 8.02; 5.90 5.06 8.10; 5.91 5.15 10.05; 5.33 3.07 10.07; 5.00 3.01 12.05; 5.83 4.99 12.08; 5.93 5.31 14.00; 5.17 3.11 14.10; 0.58 2.41 6.22; 6.56 0.42 6.00; 6.56 0.41 8.02; 0.58 2.41 8.10; 0.68 2.60 10.10; 6.53 0.44 10.12; -0.02 0.32 12.17; 0.58 2.41 12.11; 0.69 2.34 13.98; 6.49 0.56 14.21; 4.56 1.08 6.22; 3.90 5.73 6.00; 3.91 5.73 8.02; 4.57 1.08 8.10; 4.47 1.24 10.11; 3.92 5.71 10.09; 3.99 5.61 12.13; 4.56 1.01 12.09; 4.37 1.08 13.97; 3.90 5.82 14.15"}, "notes_on_the_results": {"warnings": ["In the film's middle, bonds have changed by 0.01 Å rms and the spacing by −17.5%. So it is no longer quite the named crystal."]}, "run_times": ["structure search with the learned potential PET-MAD and D3 (106 atoms): 235 s on 16 vCPUs (Intel Xeon).", "r²SCAN+rVV10 relaxation of the stack in our DFT code (106 atoms): 1,841 s on 16 vCPUs (AMD EPYC).", "r²SCAN+rVV10 gating of the stack with frozen ions in our DFT code, 2 runs (106 atoms): 389 to 413 s each on 16 vCPUs (AMD EPYC).", "r²SCAN+rVV10 dielectric response of the bulk crystal in our DFT code (14 atoms): 50 s on 16 vCPUs (AMD EPYC)."]}